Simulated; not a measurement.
{"formula": "CoIr2", "space_group": "Immm", "property": "Bader charges", "method": {"name": "r²SCAN, with Bader's analysis of the density", "program": "our DFT code", "known_error": "In our tests on over 100 crystals, our DFT code's and VASP's mean charges of an element differed by 0.01 e in the median, and by about 0.3 e at most, in perchlorates, where our DFT code's match a calculation with all the electrons."}, "notes": ["A Bader charge is not an oxidation state: in a salt it's usually smaller, and in an alloy it also counts how the atoms share the space.", "Our own script averages the atoms' charges, and gives any maximum of the density on a bond between two like atoms of a non-metal or metalloid to those atoms.", "Electrons between the atoms, as in an electride, count as an atom's unless the density has a maximum there.", "The values leave out spin–orbit coupling.", "The remaining notes are on the crystal's structure and ground state.", "r²SCAN puts the magnetic metals Cr, Fe and Co too low in energy beside many of their compounds, so one that has been made can seem unstable, most of all where that element is among its competing phases.", "r²SCAN can give a metal moments that are too large, or that the real one lacks, and can choose the wrong order."], "caution": "The crystal's structure or ground state is in some doubt; see the notes after the results.", "values": {"mean_charges_e": {"Co": 0.46, "Ir": -0.23}, "mean_basin_volumes_Å3": {"Co": 9.6, "Ir": 15.0}}, "structure": {"cell": {"a": 2.68, "b": 3.721, "c": 7.92}, "sites": [["Co", "2a", 0, 0, 0], ["Ir", "4i", 0, 0, 0.3352]], "relaxed_in": "r²SCAN", "starting_structure": "a calculated one from the Alexandria database"}, "ground_state": {"method": "r²SCAN", "program": "our DFT code", "energy_above_hull_meV_per_atom": 47, "magnetic_order": "ferromagnetic", "kind_of_order_is_decided_in_this_method": false}, "notes_on_the_results": {"notes": ["The remaining notes are on the crystal's structure and ground state.", "The magnetic order is undecided, since the lowest states are too close to rank with confidence."]}, "run_times": {"this_property": ["Our DFT code, r²SCAN single point with Bader charges (3 atoms, 5,184 k-points, spin-polarised): 73 s on 4 vCPUs (AMD EPYC)."]}}